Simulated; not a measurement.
{"formula": "Mg3MoN4", "space_group": "Pmn2_1", "property": "lattice thermal conductivity", "of": {"temperature_K": 600}, "method": {"name": "the phonons' Boltzmann equation with three-phonon, four-phonon and isotope scattering, and wave-like tunnelling between branches, on forces from r²SCAN", "program": "The DFT code, phono3py 4.13 and FourPhonon 1.3, with our own scripts for the force constants", "known_error": "In our test of r²SCAN near 300 K on 44 crystals that are bonded in three dimensions, it lay typically 13% above single crystals' measured values and 50% above polycrystals', and one in ten was off by a factor of 2."}, "notes": ["The crystal is taken as perfectly ordered, and any mixing of its elements on one kind of site, as in a solid solution, would usually lower the conductivity, and greatly if their masses differ widely.", "The conductivity is a mean over directions, for the perfect lattice as it is at 0 K, whether or not that survives to this temperature.", "The force constants were fitted to the forces in 86 randomly displaced supercells, with Born charges found by perturbation theory with r²SCAN.", "The strongest bonds set the cubic forces' share, which says little of a loosely held atom.", "The carriers' medians are weighted by the heat that each mode carries, and that of the free path needn't be the product of the other two. These medians follow whichever modes still carry the heat, so more scattering can raise them.", "Branches are counted from the lowest at each wavevector.", "The phonons' mesh has 441 wavevectors, and a listed mode's share of the heat is that of all its equivalent wavevectors together. The modes nearest Γ also stand for the longer waves that the mesh misses, so their shares, and those of the lowest frequencies, depend on the mesh.", "Tunnelling between branches is in the conductivity, and is left out of the shares of the heat and of the medians.", "The grains' walls are taken to scatter every phonon. The values by axis within one grain have the bulk crystal's tunnelling.", "An element's sites are numbered in the order in which the structure lists them.", "Wavevectors q are in the reciprocal axes of the conventional cell.", "The remaining notes are on the crystal's structure and ground state.", "The gap in r²SCAN is typically 20 to 30% too narrow, by our tests."], "caution": "The crystal's structure or ground state is in some doubt; see the notes after the results.", "values": {"conductivity_W_per_m_K": 18, "conductivity_by_axis_W_per_m_K": {"a": 19, "b": 15, "c": 20}, "isotopically_pure_conductivity_W_per_m_K": 19, "conductivity_in_100_nm_grains_W_per_m_K": 11, "conductivity_by_axis_within_one_100_nm_grain_W_per_m_K": {"a": 11, "b": 8.2, "c": 13}, "frequency_below_which_heat_is_carried_in_100_nm_grains_cm-1": {"50%": 122, "90%": 278}, "percent_of_heat_by_the_lowest_three_branches_in_100_nm_grains": 62, "lattice_thermal_diffusivity_mm2_per_s": 6.1, "isochoric_heat_capacity_MJ_per_m3_K": 2.93, "heat_carriers": {"median_free_path_nm": 58, "median_speed_km_per_s": 4.0, "median_lifetime_ps": 13, "percent_of_heat_capacity_that_carries_half_the_heat": 1.2}, "frequency_below_which_heat_is_carried_cm-1": {"50%": 93, "90%": 234}, "percent_of_heat_by_frequency_cm-1": {"0 to 50": 19, "50 to 100": 37, "100 to 150": 24, "150 to 200": 8, "200 to 250": 5, "250 to 300": 4, "over 300": 4}, "percent_of_heat_by_branch": {"1": 24, "2": 29, "3": 22, "4": 4, "5": 2, "6": 1, "7 to 48": 16}, "modes_that_carry_the_most_heat": [{"branch": 2, "at": "q = (1/7, 1/7, 1/9)", "equivalent_wavevectors": 8, "frequency_cm-1": 54, "speed_km_per_s": 4.2, "lifetime_ps": 41, "percent_of_heat": 2.2}, {"branch": 3, "at": "q = (1/7, 1/7, 1/9)", "equivalent_wavevectors": 8, "frequency_cm-1": 98, "speed_km_per_s": 7.2, "lifetime_ps": 13, "percent_of_heat": 2.1}, {"branch": 3, "at": "q = (0, 1/7, 0)", "equivalent_wavevectors": 2, "frequency_cm-1": 63, "speed_km_per_s": 7.6, "lifetime_ps": 32, "percent_of_heat": 2.0}, {"branch": 3, "at": "q = (1/7, 0, 0)", "equivalent_wavevectors": 2, "frequency_cm-1": 55, "speed_km_per_s": 7.6, "lifetime_ps": 38, "percent_of_heat": 2.0}, {"branch": 2, "at": "q = (1/7, 0, 0)", "equivalent_wavevectors": 2, "frequency_cm-1": 33, "speed_km_per_s": 4.7, "lifetime_ps": 95, "percent_of_heat": 1.9}, {"branch": 3, "at": "q = (1/7, 0, 1/9)", "equivalent_wavevectors": 4, "frequency_cm-1": 76, "speed_km_per_s": 7.5, "lifetime_ps": 20, "percent_of_heat": 1.8}, {"branch": 2, "at": "q = (0, 1/7, 0)", "equivalent_wavevectors": 2, "frequency_cm-1": 36, "speed_km_per_s": 4.4, "lifetime_ps": 86, "percent_of_heat": 1.8}, {"branch": 3, "at": "q = (0, 0, 1/9)", "equivalent_wavevectors": 2, "frequency_cm-1": 52, "speed_km_per_s": 7.2, "lifetime_ps": 38, "percent_of_heat": 1.8}], "heat_capacity_weighted_anharmonic_linewidth_percent_of_frequency": 1.6, "cubic_forces_at_classical_thermal_displacements_percent_of_harmonic": 21, "four_phonon_percent_of_heat_carrying_phonons_scattering": 6, "tunnelling_percent_of_conductivity": 3}, "structure": {"cell": {"a": 6.726, "b": 5.816, "c": 5.229}, "sites": [["Mg", "2a", 0, 0.1612, 0], ["Mg", "4b", 0.2476, 0.3309, 0.4993], ["Mo", "2a", 0, 0.8293, 0.4906], ["N", "2a", 0, 0.1351, 0.5969], ["N", "2a", 0, 0.8266, 0.1381], ["N", "4b", 0.2305, 0.6774, 0.5976]], "relaxed_in": "r²SCAN", "starting_structure": "a calculated one from the Materials Project"}, "ground_state": {"method": "r²SCAN", "program": "dft", "energy_above_hull_meV_per_atom": 0, "magnetic_order": "none"}, "notes_on_the_results": {"notes": ["The conductivity would be 6% higher without four-phonon scattering, and 1% lower in the relaxation-time approximation.", "Our own correction for the longest sound waves, which phono3py's mesh samples poorly, gives 13% of the conductivity.", "Tunnelling isn't calculated again for the mean values without four-phonon scattering, with one isotope of each element and in grains, but is held at 0.49 W/(m K).", "By the fitted force constants, the lowest optical mode at Γ is 150 cm⁻¹, moving the atoms mostly along a, with 53% of its kinetic energy on Mo, 25% on Mg (19% on Mg1) and 23% on N (20% on N3); and the lowest mode of the waves that double the cell, at q = (0, 1/2, 0), is 88 cm⁻¹, moving the atoms mostly along a, with 45% of its kinetic energy on Mo, 31% on Mg (18% on Mg2 and 13% on Mg1) and 24% on N (13% on N3).", "A separate calculation of its harmonic spectrum, by frozen waves, found no imaginary mode at its own wavevectors.", "The remaining notes are on the crystal's structure and ground state.", "Learned potentials relaxed some other structures of this formula and put them higher, and DFT didn't calculate them, so one may still be lower."]}, "run_times": {"this_property": ["Drawing of randomly displaced supercells: 2 s on 4 vCPUs (Intel Xeon).", "r²SCAN single point, 58 runs: from 7 s (64 atoms, 6 k-points) to 16 s (64 atoms, 2×2×2 k-mesh) on 16 vCPUs (AMD EPYC), summing to 11 min.", "r²SCAN single point, 32 runs: from 12 s (48 atoms, 6 k-points) to 27 s (80 atoms, 3 k-points) on 4 vCPUs (AMD EPYC), summing to 10 min.", "r²SCAN DFPT permittivity and Born charges with their ground state (16 atoms, 48 k-points, further k-points of its own for the field's response): 12 s on 16 vCPUs (AMD EPYC).", "phono3py and FourPhonon, phonon Boltzmann transport with three-phonon scattering and randomly sampled four-phonon processes, after a fit of force constants to given forces (16 atoms, 441 three-phonon q-points): 3.5 min on 16 vCPUs (Intel Xeon).", "Together these used 4.5 vCPU-hours."]}}